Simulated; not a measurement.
{"material": "amorphous SiO₂/largely crystalline HfO₂ with an oxide layer of 75% Rb and 25% Ti", "family": "dipole layers between amorphous silica and largely crystalline hafnia", "design": {"dopant": "Ti", "codopant": "Rb", "share": 75}, "added_cations_1e14_per_cm2": {"Rb": 5.44, "Ti": 1.81}, "method": "Learned potentials made this structure. NEP89 quenched the two films, and PET-MAD relaxed them, and then, with every mass set to 25 u, melted the middle of the stack at 5000 K, held it at 3200 K for 4.5 ps, cooled it to 1400 K in 9 ps and then to 100 K, and relaxed it. r²SCAN at 500 eV (PAW, Γ point, dipole correction) then relaxed it for up to 12 steps, towards 0.12 eV/Å. Atoms tagged 0 stayed where the potentials put them, and those tagged 2 moved as one body. The undoped stacks' and crystalline oxides' values were calculated beforehand in the DFT code, with the same PAW files. A threshold shift is the vacuum step of a blank, which is the same stack with a layer of HfO₂, less this stack's.", "check_against_measurements": "This method missed its check: for six elements, differences between mean shifts were 0.32 V off, where 0.25 was allowed and predicting no change gives 0.44. That supports a large change's direction, and not its size. The other quantities are unchecked. No measured shift was compared for Rb. Measured with Ti alone, in other stacks: about +0.25 V for 1 nm of its oxide (Maeng et al., Applied Physics Letters 96, 082905, 2010).", "limits": "There is no silicon channel, gate metal or fixed charge, and the layer was put at the interface by hand. The potentials have no explicit long-range electrostatics. PET-MAD's energies favour large dipoles more than r²SCAN's do, so it probably exaggerates differences between layers. The slab's free faces can set its gap. The melt's height is fixed by an assumed volume for each oxide, which the added thickness mostly repeats.", "note": "This is one small glass. Its step scatters from glass to glass by 0.6 to 1.2 V, depending on the layer, so only the mean of many is a prediction. A state's shares are as the DFT code divides it among the atoms, and another division would give other shares.", "zero_of_the_shifts": "The blank only adds HfO₂ to HfO₂, which should shift nothing, yet its vacuum step lies 0.26 ± 0.05 V from that of the stack with no layer, for an unknown cause. So the zero of these shifts is unsure by about that much, and those from the blank were mostly more negative than the measured ones.", "threshold_shift_of_all_cells_V": {"mean": -1.564, "standard_error": 0.106, "cells": 126, "mean_from_the_stack_with_no_layer": -1.302}, "r2SCAN": {"vacuum_step_hafnia_less_silica_eV": 0.89, "slab_gap_eV": 2.889, "highest_filled_state_shares": {"O": 0.91, "Si": 0.0, "Hf": 0.06, "Rb": 0.03, "Ti": 0.0}, "lowest_empty_state_shares": {"O": 0.69, "Si": 0.24, "Hf": 0.0, "Rb": 0.06, "Ti": 0.01}, "threshold_shift_V": -2.586, "largest_force_left_eV_per_angstrom": 0.036, "dopants": {"Rb": {"effective_coordination_number": 4.6, "oxygen_bond_angstrom": 2.844, "share_of_its_oxygens_on_Si": 0.41, "share_of_its_oxygens_on_Hf": 0.5}, "Ti": {"effective_coordination_number": 3.67, "oxygen_bond_angstrom": 1.835, "share_of_its_oxygens_on_Si": 0.0, "share_of_its_oxygens_on_Hf": 0.75}}, "Si_O_Si_bridges": 47, "oxygens_on_one_Si": 2, "O_O_bonds": 0}, "structure_from_the_learned_potentials": {"cell_angstrom": [10.5, 10.5, 29.0], "elements": "O O O O O Si Si O O O O O O O Si O O Si O O O Si Si Si Si O O Si O O O Si O Si O O O O O O O Si O O O Si O Si O O Si Si O O Si O Si O O Si Si O O O Si O Si O O Si O Si O O O O Hf Hf O Hf Hf O O O O O O O O Hf O O Hf Hf O Hf O Hf Hf O O O Hf O Hf Hf O Hf O Hf O O O O Hf O Hf Hf O Hf O Hf O Hf O O O O O O O O O O O O O O O Hf Hf Hf O O O O Rb O O Rb Ti Rb O Rb Ti Rb Rb O O", "tags": "000100001100000111100001011101001111100100100110101111101101001110011110211212212211111222212122211111211222112122121222111211122212112221212112111111111111111", "positions_angstrom": [[8.595, 2.858, 5.065], [7.49, 2.323, 7.376], [4.572, 2.184, 7.66], [4.381, 6.372, 11.941], [8.938, 7.068, 8.317], [7.246, 3.088, 5.967], [4.482, 1.883, 6.071], [7.182, 4.684, 6.249], [7.827, 5.69, 10.549], [4.914, 0.091, 9.228], [0.291, 10.341, 7.73], [3.583, 8.041, 5.614], [9.866, 8.601, 6.024], [5.073, 6.066, 6.178], [10.054, 2.414, 5.668], [7.832, 3.032, 11.59], [1.898, 5.503, 11.931], [4.75, 1.748, 9.212], [3.76, 3.79, 12.298], [5.875, 2.416, 5.387], [7.478, 7.368, 6.215], [3.532, 6.531, 6.218], [8.811, 2.454, 8.298], [4.523, 7.972, 11.647], [6.568, 6.095, 6.752], [8.871, 3.733, 9.254], [2.474, 10.007, 10.251], [4.009, 2.222, 12.841], [2.935, 6.519, 7.738], [3.409, 5.008, 9.842], [10.207, 0.818, 5.33], [3.209, 9.513, 6.201], [3.955, 2.316, 14.405], [10.184, 8.832, 11.53], [0.859, 9.699, 12.266], [3.618, 2.228, 10.149], [9.042, 1.158, 9.235], [2.65, 5.409, 5.404], [6.499, 6.269, 8.373], [6.24, 2.223, 9.768], [4.184, 0.282, 5.826], [2.167, 3.931, 5.945], [0.959, 5.664, 9.463], [8.343, 9.506, 7.842], [10.048, 2.59, 7.278], [7.672, 6.806, 9.357], [2.88, 1.005, 12.447], [9.527, 10.202, 8.74], [9.984, 4.642, 11.435], [0.786, 3.398, 5.242], [3.425, 5.11, 11.464], [2.427, 10.066, 11.88], [10.016, 9.411, 10.035], [4.306, 8.203, 10.051], [0.578, 5.794, 11.047], [2.064, 4.099, 7.579], [3.718, 9.532, 9.288], [3.394, 8.86, 12.443], [1.741, 9.798, 5.606], [8.555, 4.237, 10.75], [8.673, 8.107, 7.048], [3.147, 9.31, 7.803], [0.043, 7.26, 11.439], [5.978, 8.538, 12.182], [7.29, 9.161, 11.418], [3.262, 2.797, 5.54], [2.335, 5.307, 8.65], [7.356, 8.226, 10.081], [7.253, 0.274, 11.261], [6.711, 1.831, 11.253], [8.705, 8.913, 12.228], [0.245, 10.005, 6.14], [3.992, 2.722, 23.868], [5.117, 2.7, 20.265], [2.62, 9.754, 19.966], [1.551, 2.721, 23.928], [9.006, 0.93, 19.806], [2.7, 4.471, 23.503], [9.2, 7.97, 21.914], [1.152, 9.762, 18.503], [0.112, 6.22, 22.404], [9.241, 9.726, 23.864], [5.078, 6.271, 20.179], [2.62, 2.762, 19.945], [5.022, 8.141, 18.216], [5.105, 9.748, 20.289], [10.412, 4.514, 18.548], [9.24, 2.725, 23.867], [6.799, 2.723, 23.921], [2.699, 0.97, 23.502], [6.48, 0.973, 22.103], [7.847, 6.089, 19.616], [7.946, 4.472, 23.495], [3.804, 4.5, 19.72], [1.551, 9.719, 23.927], [0.114, 2.722, 22.398], [9.203, 0.979, 21.91], [1.102, 2.689, 18.491], [3.69, 1.016, 19.754], [0.99, 9.415, 16.434], [5.34, 4.39, 18.302], [10.199, 8.031, 18.26], [2.7, 7.969, 23.504], [5.114, 1.002, 18.257], [6.315, 6.446, 18.196], [5.362, 6.223, 22.394], [6.476, 4.473, 22.104], [7.947, 7.972, 23.496], [8.068, 3.794, 17.86], [6.451, 2.649, 18.682], [3.952, 0.973, 21.916], [10.355, 9.691, 20.224], [6.8, 6.223, 23.92], [3.993, 9.725, 23.874], [8.897, 7.953, 19.807], [3.951, 7.977, 21.917], [1.162, 6.181, 18.649], [7.949, 0.973, 23.494], [1.228, 0.972, 22.112], [0.115, 9.72, 22.397], [10.338, 6.327, 20.276], [8.919, 4.39, 19.819], [10.344, 0.93, 18.309], [5.362, 2.722, 22.395], [9.071, 8.491, 15.37], [0.386, 3.041, 16.56], [10.353, 2.648, 20.228], [1.226, 4.473, 22.117], [1.553, 6.22, 23.935], [3.996, 6.223, 23.871], [7.814, 9.736, 20.192], [6.801, 9.723, 23.922], [0.206, 6.079, 16.464], [2.402, 4.55, 18.14], [9.197, 4.479, 21.912], [3.949, 4.477, 21.914], [9.241, 6.222, 23.875], [7.778, 2.684, 20.176], [1.228, 7.967, 22.115], [3.696, 7.942, 19.778], [5.362, 9.724, 22.398], [6.386, 9.765, 18.743], [2.338, 0.993, 18.136], [6.478, 7.974, 22.105], [7.596, 0.902, 18.234], [2.587, 6.173, 20.098], [3.54, 10.451, 15.777], [2.248, 7.9, 18.286], [6.696, 6.094, 16.414], [2.279, 4.429, 15.13], [9.586, 4.351, 16.576], [1.139, 2.252, 10.041], [7.54, 8.178, 18.253], [7.787, 6.594, 14.042], [10.343, 7.984, 16.347], [9.428, 0.837, 15.597], [6.173, 3.716, 15.326], [8.856, 4.142, 15.052], [5.547, 1.848, 12.362]]}, "structure_after_r2SCAN": {"cell_angstrom": [10.5, 10.5, 29.0], "elements": "O O O O O Si Si O O O O O O O Si O O Si O O O Si Si Si Si O O Si O O O Si O Si O O O O O O O Si O O O Si O Si O O Si Si O O Si O Si O O Si Si O O O Si O Si O O Si O Si O O O O Hf Hf O Hf Hf O O O O O O O O Hf O O Hf Hf O Hf O Hf Hf O O O Hf O Hf Hf O Hf O Hf O O O O Hf O Hf Hf O Hf O Hf O Hf O O O O O O O O O O O O O O O Hf Hf Hf O O O O Rb O O Rb Ti Rb O Rb Ti Rb Rb O O", "tags": "000100001100000111100001011101001111100100100110101111101101001110011110211212212211111222212122211111211222112122121222111211122212112221212112111111111111111", "positions_angstrom": [[8.595, 2.858, 5.065], [7.49, 2.323, 7.376], [4.572, 2.184, 7.66], [4.392, 6.326, 11.922], [8.938, 7.068, 8.317], [7.246, 3.088, 5.967], [4.482, 1.883, 6.071], [7.182, 4.684, 6.249], [7.81, 5.699, 10.545], [4.876, 0.095, 9.258], [0.291, 10.341, 7.73], [3.583, 8.041, 5.614], [9.866, 8.601, 6.024], [5.073, 6.066, 6.178], [10.054, 2.414, 5.668], [7.799, 3.03, 11.554], [1.892, 5.476, 11.91], [4.663, 1.745, 9.214], [3.739, 3.722, 12.267], [5.875, 2.416, 5.387], [7.478, 7.368, 6.215], [3.532, 6.531, 6.218], [8.811, 2.454, 8.298], [4.514, 7.928, 11.636], [6.568, 6.095, 6.752], [8.842, 3.741, 9.241], [2.453, 9.962, 10.272], [4.0, 2.189, 12.903], [2.935, 6.519, 7.738], [3.406, 4.994, 9.836], [10.207, 0.818, 5.33], [3.209, 9.513, 6.201], [3.965, 2.283, 14.458], [10.165, 8.825, 11.539], [0.844, 9.688, 12.276], [3.443, 2.2, 10.044], [9.044, 1.161, 9.232], [2.65, 5.409, 5.404], [6.499, 6.269, 8.373], [6.127, 2.256, 9.796], [4.184, 0.282, 5.826], [2.167, 3.931, 5.945], [0.96, 5.68, 9.453], [8.343, 9.506, 7.842], [10.048, 2.59, 7.278], [7.667, 6.814, 9.359], [2.897, 0.956, 12.462], [9.527, 10.202, 8.74], [9.969, 4.64, 11.404], [0.786, 3.398, 5.242], [3.418, 5.068, 11.466], [2.424, 10.016, 11.904], [10.005, 9.421, 10.043], [4.295, 8.179, 10.04], [0.575, 5.794, 11.04], [2.064, 4.099, 7.579], [3.694, 9.516, 9.303], [3.373, 8.79, 12.436], [1.741, 9.798, 5.606], [8.529, 4.245, 10.741], [8.673, 8.107, 7.048], [3.147, 9.31, 7.803], [0.038, 7.26, 11.415], [5.959, 8.526, 12.158], [7.274, 9.16, 11.411], [3.262, 2.797, 5.54], [2.335, 5.307, 8.65], [7.349, 8.237, 10.064], [7.225, 0.274, 11.23], [6.664, 1.828, 11.248], [8.684, 8.912, 12.222], [0.245, 10.005, 6.14], [3.959, 2.572, 23.914], [5.097, 2.536, 20.306], [2.58, 9.612, 20.039], [1.518, 2.571, 23.975], [8.989, 0.779, 19.856], [2.667, 4.32, 23.549], [9.167, 7.82, 21.96], [1.133, 9.616, 18.589], [0.079, 6.07, 22.45], [9.208, 9.575, 23.911], [5.05, 6.139, 20.173], [2.596, 2.601, 20.016], [4.946, 8.051, 18.286], [5.074, 9.619, 20.336], [10.405, 4.353, 18.58], [9.207, 2.574, 23.913], [6.766, 2.572, 23.968], [2.666, 0.82, 23.548], [6.447, 0.823, 22.15], [7.81, 5.928, 19.594], [7.913, 4.322, 23.542], [3.798, 4.334, 19.79], [1.518, 9.568, 23.973], [0.08, 2.572, 22.444], [9.17, 0.828, 21.957], [1.103, 2.53, 18.572], [3.684, 0.862, 19.816], [1.042, 9.28, 16.493], [5.336, 4.22, 18.369], [10.146, 7.9, 18.271], [2.666, 7.819, 23.55], [5.103, 0.859, 18.294], [6.179, 6.342, 18.221], [5.329, 6.072, 22.44], [6.443, 4.323, 22.151], [7.914, 7.821, 23.542], [8.082, 3.66, 17.844], [6.443, 2.501, 18.73], [3.919, 0.823, 21.963], [10.318, 9.533, 20.261], [6.767, 6.073, 23.966], [3.96, 9.575, 23.92], [8.846, 7.786, 19.829], [3.918, 7.826, 21.964], [1.156, 6.015, 18.746], [7.916, 0.823, 23.54], [1.195, 0.821, 22.159], [0.082, 9.57, 22.444], [10.285, 6.172, 20.309], [8.897, 4.259, 19.856], [10.337, 0.787, 18.36], [5.329, 2.572, 22.442], [9.212, 8.253, 15.338], [0.458, 2.895, 16.575], [10.332, 2.501, 20.268], [1.193, 4.323, 22.163], [1.52, 6.07, 23.981], [3.962, 6.072, 23.917], [7.786, 9.57, 20.212], [6.768, 9.573, 23.968], [0.351, 5.924, 16.562], [2.403, 4.387, 18.235], [9.164, 4.328, 21.958], [3.916, 4.326, 21.96], [9.208, 6.071, 23.922], [7.766, 2.554, 20.206], [1.195, 7.816, 22.162], [3.648, 7.807, 19.854], [5.328, 9.573, 22.445], [6.358, 9.623, 18.793], [2.332, 0.838, 18.201], [6.445, 7.823, 22.152], [7.593, 0.756, 18.271], [2.564, 6.012, 20.184], [3.555, 10.403, 15.912], [2.196, 7.742, 18.37], [6.099, 6.05, 16.372], [2.681, 4.538, 15.52], [9.69, 4.207, 16.62], [0.995, 2.214, 10.514], [7.477, 8.012, 18.251], [7.568, 6.57, 14.224], [10.458, 7.81, 16.394], [9.435, 0.637, 15.768], [6.274, 3.558, 15.469], [8.886, 4.199, 15.104], [5.519, 1.808, 12.371]]}, "run_times": ["melt and quench of 2 cells with the learned potential PET-MAD, 64 runs (159 atoms): 2,963 to 5,869 s each on 4 vCPUs (AMD EPYC, Intel Xeon).", "r²SCAN relaxation, 126 runs (159 atoms): 98 to 1,283 s each on 16 vCPUs (AMD EPYC, Intel Xeon).", "HSE06 single point, 4 runs (159 atoms): 597 to 708 s each on 16 vCPUs (AMD EPYC)."]}